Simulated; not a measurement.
{"formula": "Cs2AgF4", "space_group": "Cmce", "property": "phonon spectrum", "method": {"name": "harmonic phonons by finite displacements in r²SCAN", "program": "The DFT code for the forces and phonopy 4.13 for the interpolation, with our own scripts for the force constants and sums", "known_error": "In our tests of r²SCAN on magnetic insulators, mostly with a U, the highest optical frequency at Γ, without any longitudinal shift, was typically 1% from the measured one and at worst 35% (17 crystals), and the entropy, which lacks the spins' part, up to 22% too low (4)."}, "notes": ["The force constants are from frozen waves at 6 distinct wavevectors, on a superlattice that is at least 12 Å across.", "The LO–TO splitting is from Born charges and ε∞ found by perturbation theory with PBEsol+U, on the crystal as relaxed in PBEsol+U, with a U of 5 eV on Ag, so the longitudinal modes and the highest frequency are less sure than the rest.", "The optical frequencies at Γ are without the shift of the longitudinal modes.", "The sums over the modes are given whether or not the crystal survives to each temperature, and leave out anharmonicity, thermal expansion and the spins' part.", "An instability between the calculated wavevectors could be missed, as could a weak one to a uniform strain.", "The Debye temperature is that of a Debye spectrum with the same mean frequency, and can lie far from the usual one, which rests on the sound waves.", "The dispersion's lines are in the reciprocal axes of the conventional cell, and run from Γ up to the wave that doubles the primitive cell. A point with * is interpolated, which is least sure for the lowest branches, and can make a real mode imaginary. At ζ = 0 the longitudinal modes have their shift for that direction.", "Wavevectors q are in the reciprocal axes of the conventional cell.", "The remaining notes are on the crystal's structure and ground state.", "r²SCAN can choose the wrong magnetic order, or give one to a crystal that really has none."], "caution": "The crystal's structure or ground state is in some doubt; see the notes after the results.", "values": {"has_imaginary_modes": false, "highest_frequency_cm-1": 436, "optical_frequencies_at_gamma_cm-1": [53, 53, 53, 56, 59, 62, 65, 73, 73, 74, 85, 90, 93, 97, 97, 105, 105, 112, 116, 117, 137, 137, 173, 174, 175, 175, 176, 177, 178, 182, 211, 279, 290, 347, 365, 368, 376, 409, 409], "highest_longitudinal_frequency_at_gamma_cm-1": 436, "frequencies_at_zone_boundary_cm-1": {"q = (1, 0, 0)": [20, 20, 46, 46, 53, 56, 59, 62, 62, 65, 74, 74, 74, 85, 85, 93, 93, 97, 103, 103, 112, 116, 117, 139, 140, 173, 173, 174, 175, 176, 176, 178, 182, 216, 279, 296, 361, 368, 376, 404, 409, 409], "q = (0, 0, 1/2)": [34, 34, 41, 41, 55, 55, 59, 59, 61, 61, 74, 74, 92, 92, 95, 95, 98, 98, 105, 105, 108, 108, 138, 138, 145, 145, 171, 171, 178, 178, 200, 200, 204, 204, 293, 293, 362, 362, 365, 365, 420, 420], "q = (1/2, 1/2, 0)": [41, 41, 44, 44, 54, 54, 57, 57, 67, 67, 71, 71, 91, 91, 93, 93, 96, 96, 103, 103, 111, 111, 139, 139, 146, 146, 171, 171, 178, 178, 198, 198, 202, 202, 288, 288, 359, 359, 375, 375, 420, 420], "q = (1/2, 1/2, 1/2)": [44, 44, 50, 50, 51, 51, 58, 58, 63, 63, 67, 67, 79, 79, 94, 94, 97, 97, 114, 114, 124, 124, 142, 142, 143, 143, 169, 169, 185, 185, 201, 201, 210, 210, 284, 284, 359, 359, 371, 371, 412, 412], "q = (1, 0, 1/2)": [46, 46, 50, 50, 52, 52, 54, 54, 70, 70, 75, 75, 86, 86, 92, 92, 93, 93, 101, 101, 114, 114, 139, 139, 146, 146, 171, 171, 179, 179, 194, 194, 200, 200, 287, 287, 358, 358, 380, 380, 420, 420]}, "dispersion_cm-1": {"(ζ, 0, 0)": {"ζ = 0": [0, 0, 0, 53, 53, 53, 56, 59, 62, 65, 73, 73, 74, 85, 90, 93, 97, 105, 105, 112, 116, 117, 119, 137, 137, 173, 174, 175, 175, 176, 177, 178, 182, 218, 279, 290, 347, 368, 376, 409, 409, 416], "ζ = 1/2*": [13, 13, 39, 50, 50, 54, 54, 62, 62, 66, 67, 74, 74, 85, 91, 91, 96, 104, 104, 110, 114, 114, 117, 138, 138, 173, 173, 174, 175, 177, 177, 178, 183, 217, 277, 293, 353, 368, 376, 409, 409, 410], "ζ = 1": [20, 20, 46, 46, 53, 56, 59, 62, 62, 65, 74, 74, 74, 85, 85, 93, 93, 97, 103, 103, 112, 116, 117, 139, 140, 173, 173, 174, 175, 176, 176, 178, 182, 216, 279, 296, 361, 368, 376, 404, 409, 409]}, "(0, ζ, 0)": {"ζ = 0": [0, 0, 0, 53, 53, 53, 56, 59, 62, 65, 73, 74, 85, 90, 90, 93, 97, 97, 105, 105, 112, 116, 117, 137, 141, 173, 175, 175, 176, 177, 178, 182, 211, 213, 279, 290, 347, 365, 368, 376, 409, 436], "ζ = 1/2*": [34, 41, 45, 50, 52, 54, 55, 59, 61, 71, 74, 75, 86, 91, 91, 93, 96, 98, 101, 105, 107, 114, 137, 140, 145, 146, 171, 171, 178, 179, 194, 200, 200, 204, 288, 292, 358, 362, 365, 381, 419, 421], "ζ = 1": [20, 20, 46, 46, 53, 56, 59, 62, 62, 65, 74, 74, 74, 85, 85, 93, 93, 97, 103, 103, 112, 116, 117, 139, 140, 173, 173, 174, 175, 176, 176, 178, 182, 216, 279, 296, 361, 368, 376, 404, 409, 409]}, "(0, 0, ζ)": {"ζ = 0": [0, 0, 0, 53, 53, 53, 56, 59, 62, 65, 73, 74, 85, 90, 90, 93, 97, 97, 105, 105, 112, 116, 117, 137, 141, 173, 174, 175, 176, 177, 178, 182, 211, 213, 279, 290, 347, 365, 368, 376, 409, 436], "ζ = 1/4*": [16, 24, 37, 48, 52, 53, 55, 59, 59, 64, 75, 79, 80, 92, 94, 95, 96, 98, 105, 108, 108, 113, 125, 138, 142, 160, 172, 173, 177, 177, 186, 193, 209, 211, 283, 296, 347, 365, 367, 375, 410, 431], "ζ = 1/2": [34, 34, 41, 41, 55, 55, 59, 59, 61, 61, 74, 74, 92, 92, 95, 95, 98, 98, 105, 105, 108, 108, 138, 138, 145, 145, 171, 171, 178, 178, 200, 200, 204, 204, 293, 293, 362, 362, 365, 365, 420, 420]}}, "density_of_states": {"bin_width_cm-1": 25, "percent_of_modes": [1, 8, 19, 14, 10, 8, 6, 9, 5, 0, 0, 5, 0, 1, 6, 2, 4, 0]}, "mean_frequency_cm-1": 157, "mean_frequency_by_element_cm-1": {"Cs": 63, "Ag": 151, "F": 205}, "debye_temperature_of_the_mean_frequency_K": 301, "widest_gap_cm-1": 59, "branch_groups": [{"branches": 34, "range_cm-1": [0, 218], "kinetic_energy_percent": {"F": 50, "Cs": 35, "Ag": 15}}, {"branches": 2, "range_cm-1": [277, 300], "kinetic_energy_percent": {"F": 100}}, {"branches": 6, "range_cm-1": [344, 436], "kinetic_energy_percent": {"F": 85, "Ag": 15}}], "zero_point_energy_meV_per_atom": 29.2, "vibrational_free_energy_meV_per_atom": {"50 K": 28, "100 K": 22, "200 K": -2, "298 K": -38, "600 K": -188, "1000 K": -447}, "vibrational_entropy_J_per_K_mol_atoms": {"50 K": 6.7, "100 K": 16.2, "200 K": 29.8, "298 K": 38.8, "600 K": 55.6, "1000 K": 68.2}, "isochoric_heat_capacity_J_per_K_mol_atoms": {"50 K": 10.3, "100 K": 16.9, "200 K": 21.8, "298 K": 23.3, "600 K": 24.5, "1000 K": 24.8}, "isochoric_specific_heat_at_298_K_J_per_g_K": 0.363, "mean_on_site_force_constant_N_per_m": {"Cs": 35, "Ag": 222, "F": 60}, "rms_displacement_along_one_axis_at_298_K_Å": {"Cs": 0.145, "Ag": 0.111, "F": 0.16}, "rms_displacement_along_one_axis_at_0_K_Å": {"Cs": 0.048, "Ag": 0.04, "F": 0.077}, "rms_displacement_by_axis_at_298_K_Å": {"Cs": {"a": 0.127, "b": 0.153, "c": 0.153}, "Ag": {"a": 0.116, "b": 0.108, "c": 0.108}, "F": {"a": 0.149, "b": 0.165, "c": 0.165}}}, "structure": {"cell": {"a": 14.309, "b": 6.45, "c": 6.45}, "sites": [["Cs", "8d", 0.3571, 0, 0], ["Ag", "4a", 0, 0, 0], ["F", "8d", 0.1491, 0, 0], ["F", "8f", 0, 0.2307, 0.2307]], "relaxed_in": "r²SCAN", "starting_structure": "a calculated one from the Materials Project"}, "ground_state": {"method": "r²SCAN", "program": "dft", "energy_above_hull_meV_per_atom": 0, "magnetic_order": "ferromagnetic", "kind_of_order_is_decided_in_this_method": false}, "notes_on_the_results": {"notes": ["The zone's boundary is listed only where a wave doubles the cell. The softest mode there has 55% of its kinetic energy on Cs, 27% on Ag and 18% on F.", "The forces are those of its calculated ferromagnetic order at 0 K.", "The remaining notes are on the crystal's structure and ground state.", "The magnetic order is undecided, since the lowest states are too close to rank with confidence.", "Without a U, the gap in r²SCAN of a compound with moments on an open d shell can be several times too narrow."]}, "run_times": {"this_property": ["r²SCAN single point, 60 runs (spin-polarised): from 24 s (14 atoms, 256 k-points) to 2.5 min (28 atoms, 128 k-points) on 16 vCPUs (AMD EPYC), summing to 95 min.", "PBEsol+U single point, 5 runs (14 atoms, spin-polarised): from 8 s (16 k-points, light settings) to 24 s (128 k-points) on 4 vCPUs (AMD EPYC), summing to 68 s.", "PBEsol+U search for the lowest filling of the orbitals, 2 runs (14 atoms, 15 k-points, spin-polarised, light settings): 7 to 52 s each on 4 vCPUs (AMD EPYC).", "PBEsol+U relaxation (14 atoms, 36 k-points, spin-polarised, 7 steps): 29 s on 4 vCPUs (AMD EPYC).", "PBEsol+U single point with band energies, 3 runs (14 atoms, 128 k-points, spin-polarised): from 15 s (bands at 64 k-points) to 18 s (bands at 42 k-points) on 16 vCPUs (AMD EPYC), summing to 50 s.", "PBEsol+U single point with band energies (14 atoms, 128 k-points, bands at 9 k-points, spin-polarised): 35 s on 4 vCPUs (AMD EPYC).", "PBEsol+U DFPT permittivity and Born charges with their ground state (14 atoms, 75 k-points, further k-points of its own for the field's response, spin-polarised): 38 s on 16 vCPUs (AMD EPYC).", "phonopy, phonon spectrum and thermal properties from given force constants (14 atoms): 3 s on 4 vCPUs (AMD EPYC).", "phonopy, phonon density of states from given force constants (14 atoms): 2 s on 4 vCPUs (AMD EPYC).", "phonopy, phonon dispersion from given force constants (14 atoms): 1 s on 4 vCPUs (AMD EPYC).", "Together these used 26 vCPU-hours."]}}